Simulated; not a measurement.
{"formula": "Bi6SnSe10", "space_group": "R-3m", "property": "relaxed structure and formation energy", "method": {"name": "r²SCAN+rVV10", "program": "dft", "known_error": "On layered crystals in our tests, it missed measured formation enthalpies by 0.08 eV per atom and volumes by 1.9% on average. Its competing phases and elements may have used one too. Put on one zero, their energies agreed within 0.13 meV per atom in nine of ten, but about one magnetic run in fifty ended in another state."}, "notes": ["A learned potential took the relaxation's first steps, and DFT finished it. No distortion of lower symmetry was looked for, except any that an order of spins or orbitals brings, so the crystal may be unstable against one.", "The hull is built from a list of measured and predicted phases of these elements, in the same method. Most of those were relaxed by a learned potential and then loosely by DFT, which in a few left the potential's cell as it was.", "Without spin–orbit coupling, which lowers free atoms of Tl, Pb, Bi and Po, the cohesive energy is too high.", "A label such as Bi1 counts that element's sites, in the structure's order.", "The formation energy is relative to rhombohedral Bi, grey Sn and trigonal Se.", "Our list of phases has no other structure of this formula, so none was compared.", "Without spin–orbit coupling, the gap in r²SCAN+rVV10 of a compound of Pb, Bi or Po can be far wider than the real one, as it is in PbTe and Bi₂Te₃.", "With spin–orbit coupling a gap in r²SCAN+rVV10 is usually too narrow, so it needn't be nearer the real one than the gap without."], "caution": "Some of these results are doubtful; see the notes after them.", "structure": {"cell": {"a": 4.154, "c": 98.286}, "sites": [["Bi", "6c", 0, 0, 0.2359], ["Bi", "6c", 0, 0, 0.2956], ["Bi", "6c", 0, 0, 0.4701], ["Sn", "3a", 0, 0, 0], ["Se", "6c", 0, 0, 0.0534], ["Se", "6c", 0, 0, 0.1171], ["Se", "6c", 0, 0, 0.1808], ["Se", "6c", 0, 0, 0.3512], ["Se", "6c", 0, 0, 0.415]], "relaxed_in": "r²SCAN+rVV10", "before_relaxation": {"source": "a guess, made by putting other elements into another crystal's structure, and relaxing or resizing it with learned potentials", "space_group": "R-3m", "cell": {"a": 4.181, "c": 99.956}, "sites": [["Bi", "6c", 0, 0, 0.2358], ["Bi", "6c", 0, 0, 0.2961], ["Bi", "6c", 0, 0, 0.4697], ["Sn", "3a", 0, 0, 0], ["Se", "6c", 0, 0, 0.0527], ["Se", "6c", 0, 0, 0.1169], ["Se", "6c", 0, 0, 0.1816], ["Se", "6c", 0, 0, 0.3509], ["Se", "6c", 0, 0, 0.4155]]}}, "values": {"formation_energy_eV_per_atom": -0.439, "energy_above_hull_meV_per_atom": 4, "cohesive_energy_eV_per_atom": 3.13, "band_gap_eV": 0.56, "gap_is_direct": true, "least_direct_gap_eV": 0.56, "density_g_per_cm3": 7.34, "volume_Å3_per_atom": 28.79, "magnetic_order": "none", "formation_energy_with_spin_orbit_eV_per_atom": -0.349, "band_gap_with_spin_orbit_eV": 0.0, "states_at_fermi_level_with_spin_orbit_per_eV_per_atom": null, "dimensions_of_bonding": 2, "is_polar": false, "nearest_neighbours_Å": {"Bi–Se": 2.85, "Sn–Se": 2.97}, "neighbours": {"Bi1, Bi2 and Bi3": "6 Se at 2.85 to 3.09 Å [BiSe₆ octahedron, angles 84 to 94°]", "Sn": "6 Se at 2.97 Å [SnSe₆ octahedron]", "Se1, Se3 and Se5": "3 Bi at 2.85 to 2.86 Å", "Se2": "6 Bi at 3.08 Å", "Se4": "3 Sn at 2.97 Å and 3 Bi at 3.09 Å"}, "lowest_mixture_of_other_formulas": [{"formula": "Bi2Se3", "space_group": "R-3m", "share_of_atoms": 0.882, "formation_energy_eV_per_atom": -0.439, "structure_is_from": "the Materials Project"}, {"formula": "SnSe", "space_group": "Pnma", "share_of_atoms": 0.118, "formation_energy_eV_per_atom": -0.478, "structure_is_from": "the Materials Project"}], "energy_above_that_mixture_meV_per_atom": 4}, "notes_on_the_results": {"notes": ["The values with spin–orbit coupling rest on a further run, with no atom moved. All the others leave it out. In our tests on four compounds of Pb, formation energies lay 0.12 eV per atom below measured enthalpies on average without the coupling, and 0.03 below with it. Its states at the Fermi level have no value with spin–orbit coupling, since the mesh of k-points doesn't resolve so few.", "With a gap as narrow as this crystal's, r²SCAN+rVV10 can put the wrong valley lowest, as it does in Ge.", "Through their 6 Se, Bi1 and Bi3 each share edges with 9 Bi, and corners with 3 Bi (Bi–Se–Bi 180°). Through its 6 Se, Bi2 shares edges with 6 Bi and 3 Sn, and corners with 3 Sn. Through its 6 Se, Sn shares edges with 6 Bi and 6 Sn, and corners with 6 Bi.", "The strongest bonds, judged by their lengths, form layers, and the shortest contact between those is Se–Se at 3.67 Å.", "The relaxed crystal is itself among the listed phases, one built by analogy with a form of PbBi₆Te₁₀.", "No moments survive from a start with parallel spins.", "The band gap is direct, at the zone-boundary point k = (0, 0, 1.5). Here k is in the reciprocal axes of the conventional cell.", "With spin–orbit coupling any gap is at most 0.01 eV."]}, "run_times": {"relaxation_and_ground_state": ["The learned potential PET-MAD, first guess at the structure, which DFT may not use (17 atoms): 12 s on 4 vCPUs (AMD EPYC).", "r²SCAN+rVV10 single point (17 atoms, 49 k-points, spin-polarised): 9 s on 16 vCPUs (AMD EPYC).", "r²SCAN+rVV10 single point (17 atoms, 49 k-points): 17 s on 4 vCPUs (AMD EPYC).", "r²SCAN+rVV10 relaxation, 2 runs (17 atoms): 16 s (100 k-points, 4 steps) and 17 s (49 k-points, 6 steps) on 16 vCPUs (AMD EPYC).", "r²SCAN+rVV10 single point with band energies (17 atoms, 64 k-points, bands at 41 k-points): 15 s on 16 vCPUs (AMD EPYC).", "r²SCAN+rVV10 single point with band energies (17 atoms, 64 k-points, bands at 3 k-points): 20 s on 4 vCPUs (AMD EPYC).", "r²SCAN+rVV10+SOC single point with band energies (17 atoms, 49 k-points, bands at 8 k-points): 26 s on 16 vCPUs (AMD EPYC).", "r²SCAN+rVV10+SOC single point with density of states (17 atoms, 49 k-points, 392-point k-mesh for the density of states): 5.0 min on 16 vCPUs (AMD EPYC).", "Together these used 1.7 vCPU-hours."]}}